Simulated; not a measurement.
{"formula": "AlOF", "space_group": "P2_1/c", "property": "effective masses", "method": {"name": "r²SCAN without spin–orbit coupling or phonons, as the bare bands' conductivity masses, averaged over each edge's carriers at 300 K", "program": "The DFT code and BoltzTraP2 26.3.1", "known_error": "We have no test on bands as narrow as its holes', whose masses depend strongly on the functional, and whose real carriers often hop as small polarons, while in our tests the electrons' masses of 12 semiconductors were 8% off HSE06's."}, "notes": ["A carrier's mass is the harmonic mean over directions.", "The distance to the next band is the least at one k-point, among the states within 0.1 eV of the edge.", "Values are capped at 50 mₑ. A heavier mass is only rough, and the interpolation's noise can make it far too light.", "Coordinates of k are in the reciprocal axes of the conventional cell.", "The remaining notes are on the crystal's structure and ground state.", "The gap in r²SCAN is typically 20 to 30% too narrow, by our tests."], "caution": "The crystal's structure or ground state is in some doubt; see the notes after the results.", "structure": {"cell": {"a": 4.751, "b": 4.591, "c": 5.987, "beta": 103.58}, "sites": [["Al", "4e", 0.2065, 0.1022, 0.1821], ["O", "4e", 0.0868, 0.1764, 0.8817], ["F", "4e", 0.4634, 0.666, 0.8085]], "relaxed_in": "r²SCAN", "starting_structure": "a calculated one from the Alexandria database"}, "values": {"electron_mass_mₑ": 0.47, "electron_masses_by_direction_mₑ": {"at 7° from [101]": 0.46, "along b": 0.47, "at 6° from [10−1]": 0.48}, "electron_density_of_states_mass_mₑ": 0.47, "effective_density_of_conduction_states_at_300_K_per_cm3": 8e+18, "conduction_bottom_at": "Γ", "distance_to_the_next_conduction_band_eV": 3.84, "hole_mass_mₑ": 5.4, "hole_masses_by_direction_mₑ": {"along c": 3.0, "along b": 5.2, "normal to the bc plane": "over 50"}, "hole_density_of_states_mass_mₑ": 13, "effective_density_of_valence_states_at_300_K_per_cm3": 1.2e+21, "valence_top_at": "near k = (0, 0.22, 0)", "distance_to_the_next_valence_band_eV": 0.23}, "ground_state": {"method": "r²SCAN", "program": "dft", "energy_above_hull_meV_per_atom": 59, "magnetic_order": "none"}, "notes_on_the_results": {"notes": ["Holes, whose edge lies at a point near k = (0, 0.22, 0): 2.95 mₑ along c, 5.15 along b and 54 normal to the bc plane, with a harmonic mean of 5.44. Their density-of-states mass, with all bands and valleys, is 13.0 mₑ. At the edge's own wavevector, the next band lies 0.62 eV lower. Among the states within 0.1 eV of the edge, that vertical distance falls to about 0.23 eV.", "The remaining notes are on the crystal's structure and ground state.", "Another structure of this formula, one from the Materials Project in space group Pnma, lies 25 meV per atom below the crystal."]}, "run_times": {"this_property": ["r²SCAN single point with band energies, 2 runs (12 atoms, 72 k-points): 6 s (bands at 1 k-point) and 12 s (bands at 126 k-points) on 4 vCPUs (AMD EPYC).", "r²SCAN single point with band energies, 4 runs (12 atoms, 72 k-points): from 5 s (bands at 255 k-points) to 7 s (bands at 320 k-points) on 16 vCPUs (AMD EPYC), summing to 25 s.", "BoltzTraP2, band interpolation and Boltzmann transport (12 atoms, 3 bands, 639 irreducible k-points): 7 s on 4 vCPUs (AMD EPYC).", "Together these used 8.3 vCPU-minutes."]}}